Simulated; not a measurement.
{"formula": "KNaTe", "space_group": "Pnma", "property": "orbital make-up of the electronic states", "method": {"name": "r²SCAN+rVV10, with Löwdin's projections of the states", "program": "our DFT code", "known_error": "In our tests on 61 crystals, our DFT code and VASP agreed within 0.05 eV on a centre and 1 point on a share nine times in ten, but another choice of orbitals often changes a share by 10 to 60% of itself, and typically moves a centre by 0.1 eV, or by 0.3 for an early metal's d and 0.7 for a metal's p."}, "notes": ["Our DFT code projects the states on free atoms' orbitals, made orthogonal by Löwdin's method, and our own script averages over energy, so counts and shares are approximate.", "A shell's centre is the mean energy of the middle 80% of its filled states, over all its element's atoms, and its marks are the means around their 10% and 90% points. Its count includes its share of the bonds, so a formally empty shell has one too.", "Energies are from the valence-band top, and states are counted down to −17 eV. A shell may have gaps between its marks, so its centre is a mean and needn't be a level. Weight in a distant band can pull a mark far out, and the centre too.", "The shares of the highest filled and the lowest empty state are means over any states that are degenerate with them. Those within 0.3 eV can differ, since a flatter band nearby can outweigh that state.", "These states are calculated without spin–orbit coupling, which would split Te 5p.", "The remaining notes are on the crystal's structure and ground state.", "The gap in r²SCAN+rVV10 is typically 20 to 30% too narrow, by our tests.", "With spin–orbit coupling a gap in r²SCAN+rVV10 is usually too narrow, so it needn't be nearer the real one than the gap without."], "caution": "Some of these results are doubtful; see the notes after them.", "structure": {"cell": {"a": 8.497, "b": 5.112, "c": 9.17}, "sites": [["K", "4c", 0.0104, 0.25, 0.1895], ["Na", "4c", 0.1479, 0.25, 0.5753], ["Te", "4c", 0.2773, 0.25, 0.8959]], "relaxed_in": "r²SCAN+rVV10", "starting_structure": "a measured one from the Crystallography Open Database"}, "values": {"filled_shells": {"K 3p": {"electrons_per_atom": 6.0, "centre_eV": -13.66, "lower_mark_eV": -13.7, "upper_mark_eV": -13.6}, "Te 5s": {"electrons_per_atom": 1.8, "centre_eV": -9.23, "lower_mark_eV": -9.3, "upper_mark_eV": -9.2}, "Te 5p": {"electrons_per_atom": 5.3, "centre_eV": -0.77, "lower_mark_eV": -1.6, "upper_mark_eV": -0.3}}, "shares_within_0.3_eV_of_the_valence_band_top_percent": {"Te 5p": 97, "the rest": 3}, "shares_within_0.3_eV_of_the_conduction_band_bottom_percent": {"Te 5s": 27, "Te 5p": 5, "the rest": 68}, "shares_of_the_highest_filled_state_percent": {"Te 5p": 98, "the rest": 2}, "shares_of_the_lowest_empty_state_percent": {"Te 5s": 30, "the rest": 70}}, "ground_state": {"method": "r²SCAN+rVV10", "program": "our DFT code", "energy_above_hull_meV_per_atom": 0, "magnetic_order": "none"}, "notes_on_the_results": {"notes": ["The highest energy at which K 3p holds most of the states is −13.59 eV, and the next band begins 4.10 eV above that.", "The rest of the states lies in shells that aren't named, such as most elements' outer s, or in no orbital, as between the atoms. At the conduction-band bottom it is so large that the named shells are a poor description. Most metals' empty p shells aren't projected on, so their neighbours' counts and shares take in part of that weight.", "The remaining notes are on the crystal's structure and ground state.", "An estimate puts this formula's other structure higher. It rests on a stored DFT result in our DFT code's r²SCAN, shifted by a fit to the scale of our DFT code's r²SCAN+rVV10. Only the shift depends on a structure that a learned potential relaxed."]}, "run_times": {"this_property": ["Our DFT code, r²SCAN+rVV10 single point with density of states (12 atoms, 45 k-points, 462-point k-mesh for the density of states): 24 s on 16 vCPUs (AMD EPYC)."]}}